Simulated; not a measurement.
{"formula": "TlZrS2Cl", "space_group": "P2_1/m", "property": "effective masses", "method": {"name": "r²SCAN+rVV10 without spin–orbit coupling or phonons, as the bare bands' conductivity masses, averaged over each edge's carriers at 300 K", "program": "The DFT code and BoltzTraP2 26.3.1", "known_error": "In our tests against HSE06 with spin–orbit coupling, r²SCAN's mean masses were 8% off for the electrons of 12 semiconductors and 13% off for the holes of nine, which were mostly too light."}, "notes": ["A carrier's mass is the harmonic mean over directions.", "The distance to the next band is the least at one k-point, among the states within 0.1 eV of the edge.", "Coordinates of k are in the reciprocal axes of the conventional cell.", "The remaining notes are on the crystal's structure and ground state.", "The gap in r²SCAN+rVV10 is typically 20 to 30% too narrow, by our tests."], "values": {"electron_mass_mₑ": 1.1, "electron_masses_by_direction_mₑ": {"along b": 0.41, "at 5° from a": 3.7, "at 5° from the normal to the ab plane": 36}, "electron_density_of_states_mass_mₑ": 2.5, "effective_density_of_conduction_states_at_300_K_per_cm3": 1e+20, "conduction_bottom_at": "zone-boundary point k = (0.5, 0, −0.5)", "distance_to_the_next_conduction_band_eV": 0.24, "hole_mass_mₑ": 0.89, "hole_masses_by_direction_mₑ": {"along a": 0.45, "along b": 0.96, "normal to the ab plane": 12}, "hole_density_of_states_mass_mₑ": 2.2, "effective_density_of_valence_states_at_300_K_per_cm3": 8.2e+19, "valence_top_at": "zone-boundary point k = (0.5, 0, −0.5)", "distance_to_the_next_valence_band_eV": 0.41}, "structure": {"cell": {"a": 8.353, "b": 3.716, "c": 8.803, "beta": 107.76}, "sites": [["Tl", "2e", 0.1986, 0.25, 0.2618], ["Zr", "2e", 0.6845, 0.25, 0.1467], ["S", "2e", 0.1239, 0.25, 0.8834], ["S", "2e", 0.5324, 0.25, 0.8421], ["Cl", "2e", 0.7876, 0.25, 0.4401]], "relaxed_in": "r²SCAN+rVV10", "starting_structure": "a calculated one from the Alexandria database"}, "ground_state": {"method": "r²SCAN+rVV10", "program": "dft", "energy_above_hull_meV_per_atom": 5, "magnetic_order": "none"}, "run_times": {"this_property": ["r²SCAN+rVV10 single point with band energies, 6 runs (10 atoms, 36 k-points): from 6 s (bands at 64 k-points) to 38 s (bands at 320 k-points) on 16 vCPUs (Intel Xeon), summing to 84 s.", "r²SCAN+rVV10 single point with band energies (10 atoms, 36 k-points, bands at 1 k-point): 7 s on 4 vCPUs (Intel Xeon).", "BoltzTraP2, band interpolation and Boltzmann transport (10 atoms, 3 bands, 704 irreducible k-points): 20 s on 4 vCPUs (AMD EPYC).", "Together these used 24 vCPU-minutes."]}}